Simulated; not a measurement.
{"formula": "NO3Br", "space_group": "P2_12_12_1", "property": "effective masses", "method": {"name": "r²SCAN+rVV10 without spin–orbit coupling or phonons, as the bare bands' conductivity masses, averaged over each edge's carriers at 300 K", "program": "The DFT code and BoltzTraP2 26.3.1", "known_error": "In our tests against HSE06 with spin–orbit coupling, r²SCAN's mean masses were 8% off for the electrons of 12 semiconductors and 13% off for the holes of nine, which were mostly too light."}, "notes": ["A carrier's mass is the harmonic mean over directions.", "The distance to the next band is the least at one k-point, among the states within 0.1 eV of the edge.", "Coordinates of k are in the reciprocal axes of the conventional cell.", "The remaining notes are on the crystal's structure and ground state.", "The gap in r²SCAN+rVV10 is typically 20 to 30% too narrow, by our tests."], "values": {"electron_mass_mₑ": 0.69, "electron_masses_by_direction_mₑ": {"along c": 0.24, "along b": 7.2, "along a": 11}, "electron_density_of_states_mass_mₑ": 3.4, "effective_density_of_conduction_states_at_300_K_per_cm3": 1.5e+20, "conduction_bottom_at": "near k = (0.17, 0, 0)", "distance_to_the_next_conduction_band_eV": 0.06, "hole_mass_mₑ": 2.1, "hole_masses_by_direction_mₑ": {"along c": 1.4, "along b": 1.8, "along a": 6.8}, "hole_density_of_states_mass_mₑ": 2.5, "effective_density_of_valence_states_at_300_K_per_cm3": 9.8e+19, "valence_top_at": "Γ", "distance_to_the_next_valence_band_eV": 0.1}, "structure": {"cell": {"a": 4.078, "b": 6.507, "c": 11.492}, "sites": [["N", "4a", 0.1722, 0.0131, 0.4719], ["Br", "4a", 0.2394, 0.0202, 0.2308], ["O", "4a", 0.0287, 0.0745, 0.5618], ["O", "4a", 0.0319, 0.0945, 0.3768], ["O", "4a", 0.0988, 0.1008, 0.9669]], "relaxed_in": "r²SCAN+rVV10", "starting_structure": "a calculated one from the Materials Project"}, "ground_state": {"method": "r²SCAN+rVV10", "program": "dft", "energy_above_hull_meV_per_atom": 40, "magnetic_order": "none"}, "run_times": {"this_property": ["r²SCAN+rVV10 single point with band energies, 6 runs (20 atoms, 30 k-points): from 10 s (bands at 42 k-points) to 28 s (bands at 320 k-points) on 16 vCPUs (AMD EPYC), summing to 2.2 min.", "r²SCAN+rVV10 single point with band energies (20 atoms, 30 k-points, bands at 1 k-point): 13 s on 4 vCPUs (AMD EPYC).", "BoltzTraP2, band interpolation and Boltzmann transport (20 atoms, 6 bands, 766 irreducible k-points): 18 s on 4 vCPUs (AMD EPYC).", "Together these used 37 vCPU-minutes."]}}